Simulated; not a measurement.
{"formula": "C8H4FNO2", "space_group": "P2_1/c", "property": "refractive index and optical absorption", "method": {"name": "r²SCAN+rVV10 by independent particles, moved to HSE06's gap, without excitons, local fields, phonons or spin–orbit coupling", "program": "dft", "known_error": "In our tests on three crystals of molecules or rare-gas atoms the refractive index was 6 to 9% too high, partly because their relaxed cells are denser than the measured ones."}, "notes": ["Local fields, which are strong in a molecule or a molecular ion, would lower the index most along its bonds, and can halve the birefringence, though they hardly changed a carbonate's.", "The onsets rest on HSE06's gap, which is too narrow in such crystals, and leave out excitons, which lower a real edge and so take back much of that error, or reverse it. In our two tests, that gap lay 0.3 and 0.4 eV above the measured edge of absorption.", "Coordinates of k are in the reciprocal axes of the conventional cell."], "caution": "The crystal's structure or ground state is in some doubt; see the notes after the results.", "structure": {"cell": {"a": 3.664, "b": 12.018, "c": 14.712, "beta": 89.02}, "sites": [["C", "4e", 0.009, 0.2164, 0.0677], ["C", "4e", 0.0173, 0.6782, 0.8915], ["C", "4e", 0.1185, 0.1622, 0.6941], ["C", "4e", 0.1679, 0.7252, 0.52], ["C", "4e", 0.1619, 0.1267, 0.1133], ["C", "4e", 0.2767, 0.2502, 0.7401], ["C", "4e", 0.2952, 0.1447, 0.2], ["C", "4e", 0.307, 0.6518, 0.0242], ["H", "4e", 0.1745, 0.0449, 0.0822], ["H", "4e", 0.2783, 0.5233, 0.928], ["H", "4e", 0.3859, 0.2357, 0.807], ["H", "4e", 0.4188, 0.0775, 0.2373], ["O", "4e", 0.2168, 0.6578, 0.5797], ["O", "4e", 0.4913, 0.6114, 0.0843], ["N", "4e", 0.1926, 0.6013, 0.9473], ["F", "4e", 0.0978, 0.0608, 0.7322]], "relaxed_in": "r²SCAN+rVV10", "starting_structure": "a measured one from the Crystallography Open Database"}, "values": {"refractive_index_at_long_wavelengths": 1.86, "electronic_permittivity": 3.45, "refractive_index_at_589_nm": 1.97, "refractive_index_at_589_nm_by_polarisation": {"at 31° from a": 1.62, "along b": 1.93, "at 30° from c": 2.31}, "birefringence_at_long_wavelengths": 0.572, "birefringence_at_589_nm": 0.685, "abbe_number": 6.7, "onset_of_direct_absorption_at_1_per_μm_eV": 2.85, "onset_above_band_gap_eV": 0.04, "onset_of_direct_absorption_at_10_per_μm_eV": 3.01, "direct_absorption_at_589_nm_per_μm": 0, "efficiency_of_an_ideal_solar_cell_0.5_μm_thick_by_direct_absorption_percent": 6.1}, "ground_state": {"method": "r²SCAN+rVV10", "program": "dft", "energy_above_hull_meV_per_atom": 299, "magnetic_order": "none"}, "notes_on_the_results": {"notes": ["Every transition is moved up by 0.81 eV, which makes the least direct gap 2.85 eV, as in HSE06. The band gap in HSE06 is 2.80 eV, and without phonons nothing is absorbed between the two.", "The transition across r²SCAN+rVV10's least direct gap, at the zone-boundary point k = (0.5, 0.5, 0), is weak: its Kane energy 2|p|²/m is 0.07 eV, as a mean over polarisations. Several states lie at each end, and the Kane energy is summed over those at one end. The first transition at that point whose mean Kane energy is 1 eV or more lies 1.28 eV higher.", "Some polarisation reaches 1 per μm at 2.85 eV, and at 2.98 eV all of them do, a spread of 0.13 eV. The first polarisation lies along b and the last nearly perpendicular to the ab plane, 90° apart.", "Up to 10 eV, the mean ε₂, smoothed by 0.1 eV, has 5 peaks, of which the lowest in energy and the most prominent are 3.3 at 3.1 eV, 2.3 at 3.7 eV, 5.8 at 5.6 eV and 4.8 at 6.1 eV.", "Sunlight (AM1.5G) offers 3.1 mA/cm² above the band gap of 2.80 eV, of which a film 500 nm thick on a mirror, with no reflection at its front, absorbs 2.7. With only the radiative loss of a perfect absorber with that gap, a film's efficiency would be 6.1%.", "The remaining notes are on the crystal's structure and ground state.", "Its volume ends 5% smaller than in the measured structure from which it began. The calculation leaves out thermal and zero-point expansion.", "In our tests on crystals of molecules, so narrow a gap in r²SCAN+rVV10 was typically 25 to 40% narrower than HSE06's, which may itself be too narrow."]}, "run_times": {"this_property": ["HSE06 single point with band energies (64 atoms, 24 k-points, bands at 5 k-points): 65 s on 32 vCPUs (Intel Xeon).", "r²SCAN+rVV10 single point with independent-particle optics (64 atoms, 28 k-points, 14-point k-mesh for the optics, 276 bands, k·p interpolation between the k-points): 22 s on 16 vCPUs (AMD EPYC).", "r²SCAN+rVV10 single point with independent-particle optics (64 atoms, 28 k-points, 1 k-point for the optics, 83 empty bands): 26 s on 16 vCPUs (AMD EPYC).", "Together these used 47 vCPU-minutes."]}}